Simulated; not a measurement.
{"material": "Nb on ZnTe(001)", "family": "semiconductors under one contact", "design": {"semiconductor": "ZnTe", "face": "(001)", "contact": "Nb"}, "name": "Nb on ZnTe(001)", "semiconductor": "ZnTe", "semiconductor_face": "(001)", "contact": "Nb", "contact_structure": "bcc", "contact_space_group": "Im-3m", "spin": "none, so any magnetic order is left out", "terminating_element": null, "segregated_element": null, "method": "Periodic cells of alternating semiconductor and contact, each with two interfaces and its own orientation of the contact, which takes the strain. The learned potential PET-MAD chose each cell's endings and arrangement. Our DFT code then relaxed all but the semiconductor's middle in r²SCAN (PAW, 480 eV). A barrier joins r²SCAN's Fermi level to the bulk's HSE06 band edges through the electrostatic potential in that middle, with spin–orbit coupling in the valence edge. It and the interface energy are means of the cell's two interfaces. The interface energy is against the bulk semiconductor and the strained contact, whose strain energy is the learned potential's, at the chemical potentials given, and against the pure element for any added atoms. A relaxation has settled once its forces are under 0.12 eV/Å and the next step promises under 0.03 eV, or once they are under 0.35 eV/Å and two steps have gained under 0.03 eV.", "check_against_measurements": {"summary": "The calculated electron barriers were compared with 84 published values, for cleanly laid metals and a few silicides on 16 semiconductors, and their difference between two semiconductors under one contact was 0.42 eV off (root mean square), or 0.38 eV without two partly finished cases. Diamond, SiC, GaN and ZnO were then set aside, as their barriers had been 0.6 to 1.2 eV off in separate checks of changing the contact, and on the other eleven it was 0.30 eV off, against 0.58 eV for predicting none, with barriers that were 0.16 eV too low on average, and nearly 0.4 eV on ZnS, ZnTe and CdTe. The difference between two contacts on one III–V crystal was worse than predicting none, and so was that between two nitrides or other such compounds on Si or Ge. On Ge, counting a later comparison, six of the seven contacts that were calculated under 0.35 eV measure 0.49 to 0.60. The ordered alloys, InAs, GaSb, AlSb, AlP, BP, BAs, BeTe, CdSe, the polar faces of CdS, compound contacts on any of these but Si and Ge, hole barriers, interface energies and the effect of changing the face are unchecked.", "properties": {"electron barrier": {"bar": "missed, with an error in a change of 0.42 eV, against a bar of 0.40 and 1.50 for predicting no change, once two partly finished cases are counted", "least_change_taken_as_resolved": "0.45 eV"}}, "failed": {"a barrier's change between two contacts on one III–V crystal": "an error in a change of 0.22 eV, against a bar of 0.40 and 0.17 for predicting no change", "a barrier's change between two nitrides or other such compounds on Si or Ge": "an error in a change of 0.36 eV, against a bar of 0.40 and 0.26 for predicting no change"}}, "notes": ["every interface is clean and at 0 K; the search lets the outer 3 to 4 Å of each crystal mix, which for a reactive metal can take up most or all of the contact, as that may be only 11 Å thick", "the search is short and can miss the lowest arrangement, and the barriers have no image lowering or band bending", "the k-mesh is shifted to leave out the zone's centre, so states at a band's very edge aren't sampled; a negative barrier means that the Fermi level lies in the band, and its size is rough", "VASP supplied the band edges' small steps from the k-mesh to the true extrema, and the spin–orbit shift"], "caution": "Some of these results are doubtful; see the notes after them.", "electron_barrier_eV": 1.25, "hole_barrier_eV": 0.71, "hse06_band_gap_eV": 1.96, "interface_energy_J_per_m2": 0.61, "values_are": "means over the cells", "cells_without_a_result": 0, "barrier_standard_error_eV": 0.19, "barrier_standard_error_is": "from the difference between a cell's two interfaces", "chemical_potentials_against_the_elements_eV": {"Zn": -0.57, "Te": -0.57, "Nb": 0.0}, "cells": [{"contact_face": "(100)", "contact_strains_percent": [3.5, 3.5], "area_angstrom2": 93.5, "formula": "Nb64Te42Zn35", "electron_barrier_eV": 1.3, "hole_barrier_eV": 0.66, "interface_energy_J_per_m2": 0.39, "rough_electron_barriers_at_the_semiconductors_upper_and_lower_faces_from_the_field_in_its_middle_eV": [1.49, 1.1], "depth_of_the_deepest_atom_whose_bonding_differs_from_the_bulks_angstrom": 4.6, "k_mesh": [4, 4, 1], "largest_force_eV_per_angstrom": 0.116, "relaxation_settled": true, "thickest_mixed_layer_angstrom": 0.0, "contact_atoms": 64, "contact_atoms_over_3.6_angstrom_from_the_semiconductors": 32, "structure_from_the_learned_potential": {"lattice_angstrom": [[4.324, 8.647, 0.0], [-8.647, 4.324, 0.0], [-3.004, 2.987, 36.061]], "species": ["Nb", "Nb", "Nb", "Nb", "Nb", "Nb", "Nb", "Nb", "Nb", "Nb", "Nb", "Nb", "Nb", "Nb", "Nb", "Nb", "Nb", "Nb", "Nb", "Nb", "Nb", "Nb", "Nb", "Nb", "Te", "Zn", "Zn", "Te", "Te", "Te", "Te", "Te", "Zn", "Zn", "Zn", "Zn", "Te", "Te", "Te", "Te", "Te", "Zn", "Zn", "Zn", "Zn", "Zn", "Te", "Te", "Te", "Te", "Te", "Zn", "Zn", "Zn", "Zn", "Zn", "Te", "Te", "Te", "Te", "Te", "Zn", "Zn", "Zn", "Zn", "Zn", "Te", "Te", "Te", "Te", "Te", "Zn", "Zn", "Zn", "Zn", "Zn", "Te", "Te", "Te", "Te", "Te", "Zn", "Zn", "Zn", "Zn", "Zn", "Te", "Te", "Te", "Te", "Te", "Zn", "Zn", "Zn", "Te", "Te", "Te", "Te", "Te", "Zn", "Te", "Nb", "Nb", "Nb", "Nb", "Nb", "Nb", "Nb", "Nb", "Nb", "Nb", "Nb", "Nb", "Nb", "Nb", "Nb", "Nb", "Nb", "Nb", "Nb", "Nb", "Nb", "Nb", "Nb", "Nb", "Nb", "Nb", "Nb", "Nb", "Nb", "Nb", "Nb", "Nb", "Nb", "Nb", "Nb", "Nb", "Nb", "Nb", "Nb", "Nb"], "cartesian_positions_angstrom": [[-0.885, 1.963, -15.006], [-1.988, 5.224, -14.995], [-6.269, 7.372, -14.991], [1.287, 6.323, -14.994], [-3.053, 8.472, -14.98], [0.196, 9.552, -14.964], [-4.116, 11.722, -14.953], [-5.204, 4.145, -14.931], [0.224, 4.149, -13.448], [-0.893, 7.384, -13.414], [-3.03, 3.05, -13.387], [-5.195, 9.567, -13.403], [-7.308, 5.213, -13.365], [2.382, 8.468, -13.358], [-4.114, 6.296, -13.336], [-1.948, 10.65, -13.317], [-0.769, 1.993, -11.928], [-1.936, 5.183, -11.876], [1.272, 6.308, -11.877], [-6.264, 7.405, -11.857], [-3.053, 8.516, -11.849], [0.162, 9.539, -11.81], [-4.078, 11.732, -11.764], [-5.128, 4.125, -11.637], [0.239, 4.162, -10.42], [-4.099, 6.315, -10.47], [2.361, 8.493, -10.476], [-0.964, 7.353, -10.372], [-2.892, 2.931, -10.354], [-5.215, 9.558, -10.338], [-7.299, 5.259, -10.266], [-1.957, 10.62, -10.243], [-4.551, 4.437, -8.533], [0.962, 8.771, -8.4], [3.532, 8.406, -8.258], [0.07, 4.322, -7.764], [0.011, 10.834, -6.934], [-4.319, 6.577, -7.045], [-4.328, 10.69, -6.879], [-0.025, 1.988, -6.835], [0.023, 6.656, -6.841], [2.162, 6.486, -5.35], [-2.162, 2.162, -5.35], [-2.162, 6.486, -5.35], [-2.162, 10.809, -5.35], [-6.486, 6.486, -5.35], [2.162, 8.647, -3.822], [-2.162, 4.324, -3.822], [-2.162, 8.647, -3.822], [-6.486, 4.324, -3.822], [-6.486, 8.647, -3.822], [-4.324, 8.647, -2.293], [0.0, 0.0, -2.293], [0.0, 4.324, -2.293], [0.0, 8.647, -2.293], [-4.324, 4.324, -2.293], [-4.324, 10.809, -0.764], [0.0, 2.162, -0.764], [0.0, 6.486, -0.764], [0.0, 10.809, -0.764], [-4.324, 6.486, -0.764], [-2.162, 6.486, 0.764], [-2.162, 10.809, 0.764], [-6.486, 6.486, 0.764], [2.162, 6.486, 0.764], [-2.162, 2.162, 0.764], [-2.162, 8.647, 2.293], [-6.486, 4.324, 2.293], [-6.486, 8.647, 2.293], [2.162, 8.647, 2.293], [-2.162, 4.324, 2.293], [0.0, 4.324, 3.822], [0.0, 8.647, 3.822], [-4.324, 4.324, 3.822], [-4.324, 8.647, 3.822], [-8.647, 4.324, 3.822], [0.0, 6.486, 5.35], [0.0, 10.809, 5.35], [-4.324, 6.486, 5.35], [-4.324, 10.809, 5.35], [0.0, 2.162, 5.35], [-6.501, 6.39, 6.968], [2.17, 6.487, 6.813], [-2.154, 2.19, 6.811], [-2.173, 6.452, 6.902], [-2.19, 10.898, 6.971], [-6.249, 8.678, 8.327], [2.544, 8.665, 8.294], [-2.394, 4.275, 8.396], [-2.302, 8.682, 8.602], [-6.496, 4.272, 8.621], [0.015, 4.182, 9.047], [0.154, 8.829, 8.808], [-7.095, 3.549, 11.237], [-0.788, 6.09, 11.51], [0.321, 2.667, 11.49], [2.6, 7.14, 11.582], [-3.137, 1.669, 11.543], [-4.158, 4.92, 11.617], [-1.953, 9.42, 11.603], [-4.958, 8.236, 11.66], [0.314, 8.15, 13.089], [1.403, 4.938, 13.005], [-1.889, 3.843, 13.0], [-0.821, 0.662, 13.099], [-5.176, 2.793, 13.149], [-2.914, 7.055, 13.13], [-6.207, 6.069, 13.128], [-3.974, 10.421, 13.144], [-0.76, 5.994, 14.624], [-1.839, 9.237, 14.621], [2.464, 7.112, 14.644], [-2.944, 1.711, 14.628], [-7.284, 3.92, 14.622], [0.291, 2.818, 14.625], [-5.093, 8.199, 14.672], [-4.014, 4.95, 14.662], [0.326, 8.19, 16.233], [1.391, 4.953, 16.218], [-1.835, 3.864, 16.215], [-0.766, 0.645, 16.232], [-5.079, 2.789, 16.242], [-2.91, 7.108, 16.242], [-6.18, 6.039, 16.245], [-4.002, 10.369, 16.245], [-5.06, 8.204, 17.878], [-3.966, 4.954, 17.875], [-0.72, 6.032, 17.87], [0.35, 2.799, 17.882], [-7.216, 3.885, 17.884], [-1.799, 9.286, 17.873], [-2.875, 1.717, 17.879], [2.516, 7.125, 17.876], [1.476, 4.962, 19.452], [-6.099, 6.046, 19.447], [-2.839, 7.125, 19.422], [-1.752, 3.875, 19.451], [-0.679, 0.649, 19.465], [-3.926, 10.379, 19.435], [-4.997, 2.804, 19.436], [0.413, 8.212, 19.438]]}, "structure_relaxed_in_r2scan": {"lattice_angstrom": [[4.324, 8.647, 0.0], [-8.647, 4.324, 0.0], [-3.162, 2.967, 36.006]], "species": ["Nb", "Nb", "Nb", "Nb", "Nb", "Nb", "Nb", "Nb", "Nb", "Nb", "Nb", "Nb", "Nb", "Nb", "Nb", "Nb", "Nb", "Nb", "Nb", "Nb", "Nb", "Nb", "Nb", "Nb", "Te", "Zn", "Zn", "Te", "Te", "Te", "Te", "Te", "Zn", "Zn", "Zn", "Zn", "Te", "Te", "Te", "Te", "Te", "Zn", "Zn", "Zn", "Zn", "Zn", "Te", "Te", "Te", "Te", "Te", "Zn", "Zn", "Zn", "Zn", "Zn", "Te", "Te", "Te", "Te", "Te", "Zn", "Zn", "Zn", "Zn", "Zn", "Te", "Te", "Te", "Te", "Te", "Zn", "Zn", "Zn", "Zn", "Zn", "Te", "Te", "Te", "Te", "Te", "Zn", "Zn", "Zn", "Zn", "Zn", "Te", "Te", "Te", "Te", "Te", "Zn", "Zn", "Zn", "Te", "Te", "Te", "Te", "Te", "Zn", "Te", "Nb", "Nb", "Nb", "Nb", "Nb", "Nb", "Nb", "Nb", "Nb", "Nb", "Nb", "Nb", "Nb", "Nb", "Nb", "Nb", "Nb", "Nb", "Nb", "Nb", "Nb", "Nb", "Nb", "Nb", "Nb", "Nb", "Nb", "Nb", "Nb", "Nb", "Nb", "Nb", "Nb", "Nb", "Nb", "Nb", "Nb", "Nb", "Nb", "Nb"], "cartesian_positions_angstrom": [[-0.855, 1.956, -14.993], [-1.961, 5.215, -14.965], [-6.251, 7.372, -14.971], [1.312, 6.317, -14.956], [-3.029, 8.464, -14.958], [0.223, 9.544, -14.934], [-4.096, 11.712, -14.92], [-5.18, 4.138, -14.905], [0.224, 4.134, -13.424], [-0.889, 7.371, -13.387], [-3.027, 3.025, -13.368], [-5.194, 9.56, -13.376], [-7.311, 5.197, -13.35], [2.381, 8.452, -13.334], [-4.116, 6.281, -13.331], [-1.947, 10.629, -13.299], [-0.781, 1.957, -11.938], [-1.951, 5.155, -11.895], [1.268, 6.304, -11.841], [-6.264, 7.382, -11.862], [-3.07, 8.488, -11.866], [0.178, 9.508, -11.781], [-4.099, 11.727, -11.747], [-5.118, 4.111, -11.624], [0.231, 4.14, -10.409], [-4.101, 6.302, -10.452], [2.366, 8.488, -10.452], [-1.013, 7.318, -10.358], [-2.88, 2.894, -10.329], [-5.218, 9.541, -10.321], [-7.289, 5.252, -10.256], [-1.955, 10.605, -10.245], [-4.549, 4.484, -8.559], [0.939, 8.792, -8.431], [3.547, 8.383, -8.274], [0.064, 4.315, -7.763], [0.009, 10.855, -6.951], [-4.323, 6.598, -7.008], [-4.33, 10.672, -6.877], [-0.026, 1.975, -6.842], [0.03, 6.663, -6.856], [2.162, 6.486, -5.35], [-2.162, 2.162, -5.35], [-2.162, 6.486, -5.35], [-2.162, 10.809, -5.35], [-6.486, 6.486, -5.35], [2.162, 8.647, -3.822], [-2.162, 4.324, -3.822], [-2.162, 8.647, -3.822], [-6.486, 4.324, -3.822], [-6.486, 8.647, -3.822], [-4.324, 8.647, -2.293], [0.0, 0.0, -2.293], [0.0, 4.324, -2.293], [0.0, 8.647, -2.293], [-4.324, 4.324, -2.293], [-4.324, 10.809, -0.764], [0.0, 2.162, -0.764], [0.0, 6.486, -0.764], [0.0, 10.809, -0.764], [-4.324, 6.486, -0.764], [-2.162, 6.486, 0.764], [-2.162, 10.809, 0.764], [-6.486, 6.486, 0.764], [2.162, 6.486, 0.764], [-2.162, 2.162, 0.764], [-2.162, 8.647, 2.293], [-6.486, 4.324, 2.293], [-6.486, 8.647, 2.293], [2.162, 8.647, 2.293], [-2.162, 4.324, 2.293], [0.0, 4.324, 3.822], [0.0, 8.647, 3.822], [-4.324, 4.324, 3.822], [-4.324, 8.647, 3.822], [-8.647, 4.324, 3.822], [0.0, 6.486, 5.35], [0.0, 10.809, 5.35], [-4.324, 6.486, 5.35], [-4.324, 10.809, 5.35], [0.0, 2.162, 5.35], [-6.504, 6.384, 6.985], [2.168, 6.501, 6.813], [-2.154, 2.183, 6.807], [-2.171, 6.452, 6.906], [-2.196, 10.908, 7.003], [-6.256, 8.686, 8.322], [2.546, 8.665, 8.301], [-2.4, 4.273, 8.387], [-2.326, 8.68, 8.612], [-6.488, 4.28, 8.663], [0.011, 4.179, 9.024], [0.13, 8.773, 8.691], [-7.064, 3.549, 11.287], [-0.768, 6.125, 11.547], [0.36, 2.677, 11.519], [2.637, 7.156, 11.592], [-3.092, 1.675, 11.564], [-4.14, 4.922, 11.629], [-1.924, 9.427, 11.621], [-4.92, 8.251, 11.663], [0.351, 8.173, 13.127], [1.433, 4.956, 13.028], [-1.847, 3.862, 13.024], [-0.774, 0.663, 13.125], [-5.136, 2.793, 13.162], [-2.891, 7.074, 13.169], [-6.172, 6.074, 13.155], [-3.943, 10.424, 13.162], [-0.727, 6.02, 14.628], [-1.813, 9.264, 14.625], [2.514, 7.126, 14.655], [-2.912, 1.719, 14.639], [-7.24, 3.91, 14.622], [0.327, 2.815, 14.625], [-5.055, 8.211, 14.678], [-3.988, 4.955, 14.67], [0.356, 8.203, 16.228], [1.419, 4.962, 16.209], [-1.806, 3.872, 16.2], [-0.733, 0.652, 16.223], [-5.057, 2.79, 16.226], [-2.882, 7.116, 16.24], [-6.159, 6.046, 16.235], [-3.965, 10.379, 16.235], [-5.077, 8.203, 17.866], [-3.972, 4.956, 17.864], [-0.733, 6.032, 17.856], [0.337, 2.798, 17.864], [-7.225, 3.885, 17.865], [-1.81, 9.285, 17.855], [-2.879, 1.715, 17.863], [2.506, 7.123, 17.863], [1.396, 4.947, 19.436], [-6.182, 6.032, 19.441], [-2.919, 7.115, 19.408], [-1.828, 3.859, 19.445], [-0.757, 0.633, 19.46], [-4.005, 10.365, 19.416], [-5.072, 2.791, 19.411], [0.337, 8.198, 19.42]]}}, {"contact_face": "(211)", "contact_strains_percent": [6.9, -1.8], "area_angstrom2": 56.1, "formula": "Nb37Te27Zn21", "electron_barrier_eV": 1.43, "hole_barrier_eV": 0.53, "interface_energy_J_per_m2": 0.66, "rough_electron_barriers_at_the_semiconductors_upper_and_lower_faces_from_the_field_in_its_middle_eV": [1.78, 1.07], "k_mesh": [6, 4, 1], "largest_force_eV_per_angstrom": 0.079, "relaxation_settled": true, "thickest_mixed_layer_angstrom": 0.2, "contact_atoms": 37, "contact_atoms_over_3.6_angstrom_from_the_semiconductors": 20, "structure_from_the_learned_potential": {"lattice_angstrom": [[4.324, 4.324, 0.0], [-8.647, 4.324, 0.0], [-1.571, 3.87, 36.798]], "species": ["Nb", "Nb", "Nb", "Nb", "Nb", "Nb", "Nb", "Nb", "Nb", "Te", "Nb", "Nb", "Te", "Zn", "Te", "Te", "Te", "Zn", "Zn", "Zn", "Te", "Te", "Te", "Zn", "Zn", "Zn", "Te", "Te", "Te", "Zn", "Zn", "Zn", "Te", "Te", "Te", "Zn", "Zn", "Zn", "Te", "Te", "Te", "Zn", "Zn", "Zn", "Te", "Te", "Te", "Zn", "Zn", "Zn", "Te", "Te", "Te", "Zn", "Zn", "Te", "Te", "Te", "Te", "Nb", "Nb", "Nb", "Nb", "Nb", "Nb", "Nb", "Nb", "Nb", "Nb", "Nb", "Nb", "Nb", "Nb", "Nb", "Nb", "Nb", "Nb", "Nb", "Nb", "Nb", "Nb", "Nb", "Nb", "Nb", "Nb"], "cartesian_positions_angstrom": [[-6.475, 4.239, -15.156], [-4.232, 6.484, -15.191], [-1.193, 3.219, -14.972], [1.057, 5.303, -14.974], [1.362, 2.29, -13.916], [-4.271, 3.372, -13.717], [3.441, 4.473, -13.718], [-2.055, 5.486, -13.596], [-6.958, 3.852, -12.503], [-4.748, 6.079, -12.467], [0.352, 4.375, -12.423], [-2.13, 2.332, -12.299], [0.364, 1.704, -11.404], [-0.669, 6.617, -11.319], [-2.076, 4.364, -10.297], [1.973, 4.684, -9.973], [-6.376, 3.834, -9.662], [-0.104, 4.381, -8.413], [4.196, 4.294, -8.44], [-4.174, 4.382, -8.406], [-4.334, 6.493, -6.88], [-0.006, 2.174, -6.943], [0.018, 6.521, -6.856], [-2.162, 2.162, -5.35], [-2.162, 6.486, -5.35], [2.162, 2.162, -5.35], [-2.162, 4.324, -3.822], [-6.486, 4.324, -3.822], [2.162, 4.324, -3.822], [0.0, 0.0, -2.293], [0.0, 4.324, -2.293], [-4.324, 4.324, -2.293], [0.0, 2.162, -0.764], [0.0, 6.486, -0.764], [-4.324, 6.486, -0.764], [-2.162, 6.486, 0.764], [2.162, 2.162, 0.764], [-2.162, 2.162, 0.764], [-6.486, 4.324, 2.293], [2.162, 4.324, 2.293], [-2.162, 4.324, 2.293], [0.0, 4.324, 3.822], [-4.324, 4.324, 3.822], [0.0, 0.0, 3.822], [0.0, 6.486, 5.35], [-4.324, 6.486, 5.35], [0.0, 2.162, 5.35], [2.131, 2.144, 6.927], [-2.17, 2.128, 6.914], [-2.154, 6.556, 6.87], [-1.817, 4.353, 8.313], [2.326, 4.278, 8.473], [-6.66, 4.329, 8.515], [-4.222, 4.561, 8.9], [1.319, 4.037, 10.851], [-0.918, 2.315, 11.158], [-3.645, 6.259, 11.206], [0.063, 6.673, 12.4], [-6.842, 5.648, 12.617], [-5.026, 8.276, 12.564], [-1.868, 4.557, 12.543], [0.614, 3.835, 13.592], [-1.716, 1.762, 13.857], [-4.487, 4.961, 13.808], [-2.546, 7.173, 13.774], [-0.299, 6.207, 15.184], [-7.878, 5.106, 15.141], [-5.685, 7.314, 15.014], [-2.335, 4.085, 15.186], [2.035, 5.27, 16.45], [-5.488, 4.225, 16.448], [-0.093, 3.12, 16.395], [-3.324, 6.419, 16.413], [-3.196, 3.31, 17.786], [-6.411, 6.523, 17.712], [-1.024, 5.469, 17.828], [-4.265, 8.686, 17.788], [-4.104, 5.644, 19.12], [1.358, 4.548, 19.038], [-6.268, 3.491, 19.124], [-0.802, 2.409, 19.006], [-4.998, 7.956, 20.417], [-3.889, 2.596, 20.35], [-7.157, 5.766, 20.446], [-1.769, 4.756, 20.429]]}, "structure_relaxed_in_r2scan": {"lattice_angstrom": [[4.324, 4.324, 0.0], [-8.647, 4.324, 0.0], [-1.542, 3.885, 36.739]], "species": ["Nb", "Nb", "Nb", "Nb", "Nb", "Nb", "Nb", "Nb", "Nb", "Te", "Nb", "Nb", "Te", "Zn", "Te", "Te", "Te", "Zn", "Zn", "Zn", "Te", "Te", "Te", "Zn", "Zn", "Zn", "Te", "Te", "Te", "Zn", "Zn", "Zn", "Te", "Te", "Te", "Zn", "Zn", "Zn", "Te", "Te", "Te", "Zn", "Zn", "Zn", "Te", "Te", "Te", "Zn", "Zn", "Zn", "Te", "Te", "Te", "Zn", "Zn", "Te", "Te", "Te", "Te", "Nb", "Nb", "Nb", "Nb", "Nb", "Nb", "Nb", "Nb", "Nb", "Nb", "Nb", "Nb", "Nb", "Nb", "Nb", "Nb", "Nb", "Nb", "Nb", "Nb", "Nb", "Nb", "Nb", "Nb", "Nb", "Nb"], "cartesian_positions_angstrom": [[-6.469, 4.271, -15.158], [-4.24, 6.514, -15.186], [-1.203, 3.223, -15.018], [1.029, 5.325, -15.003], [1.334, 2.298, -13.923], [-4.262, 3.341, -13.699], [3.381, 4.504, -13.756], [-2.064, 5.488, -13.668], [-6.971, 3.853, -12.532], [-4.755, 6.051, -12.472], [0.37, 4.456, -12.453], [-2.164, 2.376, -12.321], [0.31, 1.713, -11.438], [-0.708, 6.609, -11.281], [-2.054, 4.368, -10.208], [1.981, 4.609, -9.986], [-6.356, 3.921, -9.712], [-0.061, 4.344, -8.384], [4.218, 4.282, -8.461], [-4.137, 4.363, -8.405], [-4.335, 6.488, -6.883], [-0.006, 2.141, -6.925], [0.019, 6.508, -6.855], [-2.162, 2.162, -5.35], [-2.162, 6.486, -5.35], [2.162, 2.162, -5.35], [-2.162, 4.324, -3.822], [-6.486, 4.324, -3.822], [2.162, 4.324, -3.822], [0.0, 0.0, -2.293], [0.0, 4.324, -2.293], [-4.324, 4.324, -2.293], [0.0, 2.162, -0.764], [0.0, 6.486, -0.764], [-4.324, 6.486, -0.764], [-2.162, 6.486, 0.764], [2.162, 2.162, 0.764], [-2.162, 2.162, 0.764], [-6.486, 4.324, 2.293], [2.162, 4.324, 2.293], [-2.162, 4.324, 2.293], [0.0, 4.324, 3.822], [-4.324, 4.324, 3.822], [0.0, 0.0, 3.822], [0.0, 6.486, 5.35], [-4.324, 6.486, 5.35], [0.0, 2.162, 5.35], [2.13, 2.154, 6.936], [-2.169, 2.151, 6.911], [-2.158, 6.576, 6.854], [-1.84, 4.375, 8.295], [2.294, 4.298, 8.49], [-6.693, 4.334, 8.515], [-4.248, 4.509, 8.838], [1.372, 4.037, 10.909], [-0.87, 2.353, 11.17], [-3.607, 6.229, 11.269], [0.076, 6.685, 12.467], [-6.784, 5.619, 12.621], [-4.969, 8.302, 12.57], [-1.841, 4.56, 12.603], [0.627, 3.799, 13.655], [-1.695, 1.68, 13.861], [-4.508, 4.927, 13.898], [-2.534, 7.126, 13.854], [-0.282, 6.156, 15.245], [-7.846, 5.045, 15.147], [-5.683, 7.273, 15.034], [-2.358, 4.004, 15.228], [2.064, 5.236, 16.44], [-5.47, 4.215, 16.474], [-0.098, 3.069, 16.389], [-3.314, 6.408, 16.454], [-3.183, 3.305, 17.786], [-6.407, 6.534, 17.7], [-1.013, 5.455, 17.829], [-4.262, 8.684, 17.754], [-4.099, 5.691, 19.075], [1.344, 4.562, 19.006], [-6.27, 3.521, 19.07], [-0.783, 2.409, 18.977], [-4.979, 8.005, 20.342], [-3.886, 2.617, 20.309], [-7.122, 5.801, 20.388], [-1.743, 4.784, 20.359]]}}, {"contact_face": "(110)", "contact_strains_percent": [1.4, -4.4], "area_angstrom2": 112.2, "formula": "Nb91Te55Zn47", "electron_barrier_eV": 1.09, "hole_barrier_eV": 0.87, "interface_energy_J_per_m2": 0.68, "rough_electron_barriers_at_the_semiconductors_upper_and_lower_faces_from_the_field_in_its_middle_eV": [0.83, 1.35], "k_mesh": [4, 2, 1], "largest_force_eV_per_angstrom": 0.069, "relaxation_settled": true, "thickest_mixed_layer_angstrom": 0.0, "contact_atoms": 91, "contact_atoms_over_3.6_angstrom_from_the_semiconductors": 60, "structure_from_the_learned_potential": {"lattice_angstrom": [[-8.647, 0.0, 0.0], [-4.324, -12.971, 0.0], [-2.89, -2.105, 41.049]], "species": ["Nb", "Nb", "Nb", "Nb", "Nb", "Nb", "Nb", "Nb", "Nb", "Nb", "Nb", "Nb", "Nb", "Nb", "Nb", "Nb", "Nb", "Nb", "Nb", "Nb", "Nb", "Nb", "Nb", "Nb", "Nb", "Nb", "Nb", "Nb", "Nb", "Nb", "Te", "Te", "Nb", "Te", "Te", "Zn", "Zn", "Te", "Te", "Zn", "Zn", "Zn", "Te", "Te", "Te", "Te", "Te", "Te", "Zn", "Zn", "Zn", "Zn", "Zn", "Zn", "Te", "Te", "Te", "Te", "Te", "Te", "Zn", "Zn", "Zn", "Zn", "Zn", "Zn", "Te", "Te", "Te", "Te", "Te", "Te", "Zn", "Zn", "Zn", "Zn", "Zn", "Zn", "Te", "Te", "Te", "Te", "Te", "Te", "Zn", "Zn", "Zn", "Zn", "Zn", "Zn", "Te", "Te", "Te", "Te", "Te", "Te", "Zn", "Zn", "Zn", "Zn", "Zn", "Zn", "Te", "Te", "Te", "Te", "Te", "Te", "Zn", "Zn", "Zn", "Zn", "Zn", "Zn", "Te", "Te", "Te", "Te", "Te", "Te", "Zn", "Zn", "Zn", "Zn", "Te", "Te", "Zn", "Zn", "Te", "Te", "Te", "Te", "Te", "Nb", "Nb", "Nb", "Nb", "Nb", "Nb", "Nb", "Nb", "Nb", "Nb", "Nb", "Nb", "Nb", "Nb", "Nb", "Nb", "Nb", "Nb", "Nb", "Nb", "Nb", "Nb", "Nb", "Nb", "Nb", "Nb", "Nb", "Nb", "Nb", "Nb", "Nb", "Nb", "Nb", "Nb", "Nb", "Nb", "Nb", "Nb", "Nb", "Nb", "Nb", "Nb", "Nb", "Nb", "Nb", "Nb", "Nb", "Nb", "Nb", "Nb", "Nb", "Nb", "Nb", "Nb", "Nb", "Nb", "Nb", "Nb", "Nb", "Nb"], "cartesian_positions_angstrom": [[-10.592, -11.29, -17.586], [-2.328, -1.786, -17.58], [-8.62, -0.052, -17.589], [-7.796, -2.647, -17.548], [-6.938, -5.228, -17.497], [-7.461, -12.136, -17.515], [-5.135, -10.418, -17.524], [-6.028, -7.855, -17.465], [-5.462, -0.937, -17.511], [-4.582, -3.524, -17.493], [-11.495, -8.686, -17.479], [-8.328, -9.546, -17.439], [-3.727, -6.116, -17.44], [-9.195, -6.971, -17.414], [-10.08, -4.397, -17.443], [-5.317, -5.719, -15.203], [-0.867, -2.136, -15.248], [-12.057, -10.94, -15.234], [-5.853, -12.529, -15.214], [-7.042, -0.521, -15.188], [-9.059, -11.765, -15.089], [-9.899, -9.102, -15.089], [-7.578, -7.393, -15.038], [-3.836, -1.298, -15.088], [-6.128, -3.051, -15.07], [-8.482, -4.712, -15.033], [-6.735, -10.03, -15.021], [-3.035, -3.952, -15.029], [-4.398, -8.383, -15.004], [-10.768, -6.522, -14.946], [-4.851, -10.56, -12.957], [-8.047, -2.48, -12.972], [-6.466, -4.91, -12.877], [-4.102, -6.577, -12.803], [-8.56, -10.142, -12.786], [-10.653, -12.119, -12.819], [-2.284, -0.733, -12.805], [-8.859, -6.384, -12.73], [-4.361, -2.786, -12.714], [-6.611, -10.592, -10.821], [-10.814, -6.482, -10.734], [-6.276, -2.271, -10.73], [-2.186, -0.088, -10.127], [-10.793, -12.789, -10.119], [-2.127, -4.085, -9.938], [-10.844, -8.857, -9.89], [-6.457, -4.626, -9.859], [-6.492, -8.319, -9.806], [-4.335, -12.956, -8.494], [-8.683, -8.63, -8.388], [-8.642, -12.954, -8.457], [-4.323, -8.635, -8.363], [-4.216, -4.359, -8.38], [-8.699, -4.359, -8.373], [-8.663, -6.488, -6.827], [-8.629, -2.13, -6.924], [-4.306, -6.481, -6.822], [-4.34, -2.139, -6.914], [-8.638, -10.83, -6.89], [-4.335, -10.846, -6.894], [-6.486, -10.809, -5.35], [-6.486, -6.486, -5.35], [-10.809, -10.809, -5.35], [-2.162, -6.486, -5.35], [-2.162, -2.162, -5.35], [-6.486, -2.162, -5.35], [-6.486, -8.647, -3.822], [-6.486, -4.324, -3.822], [-10.809, -8.647, -3.822], [-2.162, -4.324, -3.822], [-2.162, 0.0, -3.822], [-6.486, 0.0, -3.822], [-4.324, -12.971, -2.293], [-4.324, -8.647, -2.293], [-8.647, -12.971, -2.293], [-8.647, -8.647, -2.293], [-8.647, -4.324, -2.293], [-4.324, -4.324, -2.293], [-4.324, -10.809, -0.764], [-4.324, -6.486, -0.764], [-8.647, -10.809, -0.764], [-8.647, -6.486, -0.764], [-8.647, -2.162, -0.764], [-4.324, -2.162, -0.764], [-6.486, -2.162, 0.764], [-10.809, -10.809, 0.764], [-2.162, -2.162, 0.764], [-6.486, -10.809, 0.764], [-6.486, -6.486, 0.764], [-2.162, -6.486, 0.764], [-6.486, 0.0, 2.293], [-10.809, -8.647, 2.293], [-2.162, 0.0, 2.293], [-6.486, -8.647, 2.293], [-6.486, -4.324, 2.293], [-2.162, -4.324, 2.293], [-4.324, -4.324, 3.822], [-8.647, -12.971, 3.822], [-8.647, -4.324, 3.822], [-4.324, -12.971, 3.822], [-4.324, -8.647, 3.822], [-8.647, -8.647, 3.822], [-4.324, -2.162, 5.35], [-8.647, -10.809, 5.35], [-8.647, -2.162, 5.35], [-4.324, -10.809, 5.35], [-4.324, -6.486, 5.35], [-8.647, -6.486, 5.35], [-10.794, -6.482, 6.898], [-2.166, -2.237, 6.821], [-6.502, -6.489, 6.898], [-6.48, -2.228, 6.892], [-10.814, -10.747, 6.891], [-6.482, -10.738, 6.818], [-6.896, -8.656, 8.337], [-1.751, -4.319, 8.338], [-6.49, -12.972, 8.298], [-10.813, -12.972, 8.372], [-10.718, -8.679, 8.65], [-6.573, -4.294, 8.655], [-4.538, -8.64, 9.116], [-4.108, -4.343, 9.124], [-8.613, -12.666, 9.777], [-8.693, -0.285, 9.78], [-7.892, -10.685, 11.511], [-0.769, -2.261, 11.523], [-10.29, -8.907, 11.608], [-7.034, -4.041, 11.621], [-8.611, -6.508, 11.728], [-3.959, -11.464, 11.701], [-5.015, -8.032, 11.694], [-4.707, -1.47, 11.72], [-3.635, -4.888, 11.712], [-5.888, -10.749, 13.663], [-2.772, -2.183, 13.678], [-6.836, -8.123, 13.757], [-5.148, -3.805, 13.804], [-3.517, -9.122, 13.795], [-0.566, -0.397, 13.823], [-8.087, -12.528, 13.823], [-1.825, -4.792, 13.785], [-9.071, -9.966, 13.974], [-4.337, -6.466, 13.928], [-8.234, -2.954, 13.996], [-9.913, -7.412, 14.064], [-7.41, -5.499, 14.08], [-11.225, -11.707, 14.086], [-6.076, -1.215, 14.109], [-6.484, -12.948, 16.18], [-5.117, -8.644, 16.182], [-3.546, -4.293, 16.185], [-7.367, -10.352, 16.231], [-4.245, -11.208, 16.242], [-4.404, -1.716, 16.254], [-1.288, -2.575, 16.243], [-8.244, -7.775, 16.321], [-5.889, -6.033, 16.323], [-2.779, -6.914, 16.32], [-10.596, -9.514, 16.37], [-9.072, -5.163, 16.338], [-6.706, -3.416, 16.391], [-9.624, -12.088, 16.393], [-7.669, -0.826, 16.402], [-8.05, -12.516, 18.69], [-6.033, -1.271, 18.76], [-8.351, -3.011, 18.742], [-6.646, -8.211, 18.696], [-8.939, -9.931, 18.743], [-11.249, -11.648, 18.76], [-0.581, -0.407, 18.689], [-2.864, -2.153, 18.647], [-5.16, -3.872, 18.709], [-7.492, -5.611, 18.726], [-9.822, -7.355, 18.728], [-3.497, -9.08, 18.722], [-5.778, -10.779, 18.666], [-2.017, -4.748, 18.684], [-4.336, -6.487, 18.684], [-9.637, -12.077, 21.164], [-7.621, -0.841, 21.145], [-1.29, -2.594, 21.09], [-8.222, -7.786, 21.142], [-10.525, -9.5, 21.168], [-4.17, -11.214, 21.14], [-6.466, -12.948, 21.072], [-4.447, -1.709, 21.099], [-6.768, -3.459, 21.148], [-9.085, -5.199, 21.129], [-2.754, -6.922, 21.145], [-5.048, -8.642, 21.16], [-7.339, -10.359, 21.147], [-3.606, -4.329, 21.08], [-5.917, -6.068, 21.136]]}, "structure_relaxed_in_r2scan": {"lattice_angstrom": [[-8.647, 0.0, 0.0], [-4.324, -12.971, 0.0], [-2.904, -2.105, 41.032]], "species": ["Nb", "Nb", "Nb", "Nb", "Nb", "Nb", "Nb", "Nb", "Nb", "Nb", "Nb", "Nb", "Nb", "Nb", "Nb", "Nb", "Nb", "Nb", "Nb", "Nb", "Nb", "Nb", "Nb", "Nb", "Nb", "Nb", "Nb", "Nb", "Nb", "Nb", "Te", "Te", "Nb", "Te", "Te", "Zn", "Zn", "Te", "Te", "Zn", "Zn", "Zn", "Te", "Te", "Te", "Te", "Te", "Te", "Zn", "Zn", "Zn", "Zn", "Zn", "Zn", "Te", "Te", "Te", "Te", "Te", "Te", "Zn", "Zn", "Zn", "Zn", "Zn", "Zn", "Te", "Te", "Te", "Te", "Te", "Te", "Zn", "Zn", "Zn", "Zn", "Zn", "Zn", "Te", "Te", "Te", "Te", "Te", "Te", "Zn", "Zn", "Zn", "Zn", "Zn", "Zn", "Te", "Te", "Te", "Te", "Te", "Te", "Zn", "Zn", "Zn", "Zn", "Zn", "Zn", "Te", "Te", "Te", "Te", "Te", "Te", "Zn", "Zn", "Zn", "Zn", "Zn", "Zn", "Te", "Te", "Te", "Te", "Te", "Te", "Zn", "Zn", "Zn", "Zn", "Te", "Te", "Zn", "Zn", "Te", "Te", "Te", "Te", "Te", "Nb", "Nb", "Nb", "Nb", "Nb", "Nb", "Nb", "Nb", "Nb", "Nb", "Nb", "Nb", "Nb", "Nb", "Nb", "Nb", "Nb", "Nb", "Nb", "Nb", "Nb", "Nb", "Nb", "Nb", "Nb", "Nb", "Nb", "Nb", "Nb", "Nb", "Nb", "Nb", "Nb", "Nb", "Nb", "Nb", "Nb", "Nb", "Nb", "Nb", "Nb", "Nb", "Nb", "Nb", "Nb", "Nb", "Nb", "Nb", "Nb", "Nb", "Nb", "Nb", "Nb", "Nb", "Nb", "Nb", "Nb", "Nb", "Nb", "Nb"], "cartesian_positions_angstrom": [[-10.589, -11.298, -17.549], [-2.315, -1.78, -17.553], [-8.618, -0.042, -17.54], [-7.784, -2.63, -17.559], [-6.921, -5.209, -17.525], [-7.453, -12.143, -17.506], [-5.135, -10.416, -17.518], [-6.01, -7.858, -17.475], [-5.456, -0.929, -17.496], [-4.567, -3.495, -17.515], [-11.5, -8.685, -17.474], [-8.341, -9.541, -17.45], [-3.724, -6.085, -17.453], [-9.184, -6.977, -17.461], [-10.06, -4.399, -17.439], [-5.298, -5.692, -15.21], [-0.857, -2.116, -15.252], [-12.045, -10.954, -15.222], [-5.883, -12.526, -15.144], [-7.015, -0.51, -15.141], [-9.022, -11.761, -15.079], [-9.929, -9.085, -15.096], [-7.531, -7.378, -15.101], [-3.866, -1.322, -15.074], [-6.145, -3.067, -15.084], [-8.456, -4.718, -15.07], [-6.729, -9.993, -15.044], [-2.983, -3.958, -15.034], [-4.394, -8.391, -15.013], [-10.772, -6.521, -15.018], [-4.861, -10.564, -12.956], [-8.05, -2.48, -12.958], [-6.519, -5.0, -12.935], [-4.068, -6.581, -12.824], [-8.571, -10.122, -12.798], [-10.561, -12.146, -12.807], [-2.422, -0.696, -12.786], [-8.9, -6.438, -12.791], [-4.358, -2.845, -12.733], [-6.612, -10.611, -10.833], [-10.823, -6.487, -10.75], [-6.302, -2.247, -10.757], [-2.204, -0.104, -10.12], [-10.785, -12.768, -10.117], [-2.111, -4.1, -9.925], [-10.847, -8.856, -9.88], [-6.463, -4.606, -9.88], [-6.491, -8.332, -9.817], [-4.334, -12.962, -8.505], [-8.684, -8.63, -8.394], [-8.649, -12.957, -8.456], [-4.328, -8.635, -8.362], [-4.223, -4.364, -8.398], [-8.681, -4.364, -8.374], [-8.66, -6.491, -6.818], [-8.629, -2.134, -6.916], [-4.309, -6.481, -6.818], [-4.339, -2.148, -6.907], [-8.639, -10.828, -6.882], [-4.337, -10.848, -6.889], [-6.486, -10.809, -5.35], [-6.486, -6.486, -5.35], [-10.809, -10.809, -5.35], [-2.162, -6.486, -5.35], [-2.162, -2.162, -5.35], [-6.486, -2.162, -5.35], [-6.486, -8.647, -3.822], [-6.486, -4.324, -3.822], [-10.809, -8.647, -3.822], [-2.162, -4.324, -3.822], [-2.162, 0.0, -3.822], [-6.486, 0.0, -3.822], [-4.324, -12.971, -2.293], [-4.324, -8.647, -2.293], [-8.647, -12.971, -2.293], [-8.647, -8.647, -2.293], [-8.647, -4.324, -2.293], [-4.324, -4.324, -2.293], [-4.324, -10.809, -0.764], [-4.324, -6.486, -0.764], [-8.647, -10.809, -0.764], [-8.647, -6.486, -0.764], [-8.647, -2.162, -0.764], [-4.324, -2.162, -0.764], [-6.486, -2.162, 0.764], [-10.809, -10.809, 0.764], [-2.162, -2.162, 0.764], [-6.486, -10.809, 0.764], [-6.486, -6.486, 0.764], [-2.162, -6.486, 0.764], [-6.486, 0.0, 2.293], [-10.809, -8.647, 2.293], [-2.162, 0.0, 2.293], [-6.486, -8.647, 2.293], [-6.486, -4.324, 2.293], [-2.162, -4.324, 2.293], [-4.324, -4.324, 3.822], [-8.647, -12.971, 3.822], [-8.647, -4.324, 3.822], [-4.324, -12.971, 3.822], [-4.324, -8.647, 3.822], [-8.647, -8.647, 3.822], [-4.324, -2.162, 5.35], [-8.647, -10.809, 5.35], [-8.647, -2.162, 5.35], [-4.324, -10.809, 5.35], [-4.324, -6.486, 5.35], [-8.647, -6.486, 5.35], [-10.8, -6.471, 6.893], [-2.167, -2.239, 6.822], [-6.495, -6.5, 6.894], [-6.474, -2.223, 6.909], [-10.821, -10.75, 6.907], [-6.48, -10.733, 6.821], [-6.88, -8.654, 8.337], [-1.768, -4.32, 8.338], [-6.488, -12.969, 8.301], [-10.811, -12.97, 8.395], [-10.709, -8.674, 8.653], [-6.583, -4.298, 8.656], [-4.526, -8.628, 9.149], [-4.119, -4.337, 9.163], [-8.596, -12.65, 9.817], [-8.702, -0.303, 9.818], [-7.856, -10.684, 11.54], [-0.788, -2.264, 11.548], [-10.312, -8.951, 11.616], [-7.007, -4.004, 11.628], [-8.622, -6.5, 11.701], [-3.982, -11.482, 11.726], [-5.006, -8.049, 11.726], [-4.661, -1.476, 11.716], [-3.632, -4.9, 11.746], [-5.878, -10.773, 13.751], [-2.775, -2.181, 13.751], [-6.799, -8.14, 13.822], [-5.154, -3.809, 13.844], [-3.504, -9.137, 13.829], [-0.594, -0.401, 13.844], [-8.057, -12.545, 13.834], [-1.857, -4.797, 13.846], [-9.051, -9.954, 13.974], [-4.342, -6.478, 13.941], [-8.248, -2.987, 13.994], [-9.925, -7.413, 14.021], [-7.384, -5.522, 14.028], [-11.181, -11.713, 14.058], [-6.111, -1.239, 14.049], [-6.484, -12.956, 16.216], [-5.096, -8.668, 16.236], [-3.563, -4.286, 16.24], [-7.376, -10.351, 16.262], [-4.217, -11.225, 16.269], [-4.435, -1.722, 16.275], [-1.279, -2.592, 16.28], [-8.248, -7.786, 16.304], [-5.895, -6.044, 16.311], [-2.768, -6.908, 16.301], [-10.581, -9.521, 16.34], [-9.059, -5.163, 16.314], [-6.723, -3.424, 16.354], [-9.624, -12.104, 16.354], [-7.674, -0.84, 16.363], [-8.049, -12.53, 18.695], [-6.05, -1.271, 18.742], [-8.352, -3.007, 18.715], [-6.64, -8.206, 18.708], [-8.944, -9.941, 18.708], [-11.255, -11.651, 18.732], [-0.598, -0.392, 18.714], [-2.873, -2.153, 18.67], [-5.17, -3.876, 18.708], [-7.489, -5.611, 18.691], [-9.818, -7.353, 18.686], [-3.487, -9.091, 18.71], [-5.795, -10.774, 18.682], [-2.023, -4.744, 18.696], [-4.326, -6.492, 18.677], [-9.652, -12.074, 21.141], [-7.626, -0.83, 21.142], [-1.29, -2.599, 21.092], [-8.234, -7.759, 21.132], [-10.519, -9.498, 21.135], [-4.191, -11.224, 21.136], [-6.473, -12.958, 21.105], [-4.464, -1.692, 21.097], [-6.775, -3.453, 21.13], [-9.071, -5.203, 21.095], [-2.755, -6.919, 21.12], [-5.04, -8.644, 21.152], [-7.354, -10.343, 21.142], [-3.617, -4.314, 21.102], [-5.905, -6.064, 21.113]]}}, {"contact_face": "(110)", "contact_strains_percent": [3.5, -2.4], "area_angstrom2": 93.5, "formula": "Nb70Te42Zn34", "electron_barrier_eV": 1.18, "hole_barrier_eV": 0.78, "interface_energy_J_per_m2": 0.71, "rough_electron_barriers_at_the_semiconductors_upper_and_lower_faces_from_the_field_in_its_middle_eV": [1.77, 0.59], "k_mesh": [4, 4, 1], "largest_force_eV_per_angstrom": 0.063, "relaxation_settled": true, "thickest_mixed_layer_angstrom": 0.2, "contact_atoms": 70, "contact_atoms_over_3.6_angstrom_from_the_semiconductors": 40, "structure_from_the_learned_potential": {"lattice_angstrom": [[4.324, 8.647, 0.0], [-8.647, 4.324, 0.0], [0.216, 0.957, 37.618]], "species": ["Nb", "Nb", "Nb", "Nb", "Nb", "Nb", "Nb", "Nb", "Nb", "Nb", "Nb", "Nb", "Nb", "Nb", "Nb", "Nb", "Te", "Nb", "Nb", "Nb", "Nb", "Nb", "Nb", "Nb", "Te", "Te", "Te", "Te", "Te", "Zn", "Zn", "Zn", "Zn", "Zn", "Te", "Te", "Te", "Te", "Te", "Zn", "Zn", "Zn", "Zn", "Zn", "Te", "Te", "Te", "Te", "Te", "Zn", "Zn", "Zn", "Zn", "Zn", "Te", "Te", "Te", "Te", "Te", "Zn", "Zn", "Zn", "Zn", "Zn", "Te", "Te", "Te", "Te", "Te", "Zn", "Zn", "Zn", "Zn", "Zn", "Te", "Te", "Te", "Te", "Te", "Zn", "Zn", "Zn", "Zn", "Zn", "Te", "Te", "Te", "Te", "Te", "Zn", "Zn", "Zn", "Zn", "Te", "Te", "Te", "Te", "Te", "Nb", "Nb", "Te", "Nb", "Nb", "Nb", "Nb", "Nb", "Nb", "Nb", "Nb", "Nb", "Nb", "Nb", "Nb", "Nb", "Nb", "Nb", "Nb", "Nb", "Nb", "Nb", "Nb", "Nb", "Nb", "Nb", "Nb", "Nb", "Nb", "Nb", "Nb", "Nb", "Nb", "Nb", "Nb", "Nb", "Nb", "Nb", "Nb", "Nb", "Nb", "Nb", "Nb", "Nb", "Nb", "Nb", "Nb", "Nb"], "cartesian_positions_angstrom": [[-5.799, 7.225, -14.758], [-2.842, 5.756, -14.755], [0.294, 1.454, -14.709], [-0.288, 7.201, -14.705], [0.005, 4.328, -14.683], [-5.415, 4.325, -14.663], [-0.734, 10.102, -14.648], [-3.234, 8.655, -14.659], [-3.59, 11.523, -14.648], [2.162, 8.652, -14.55], [-2.546, 2.89, -14.566], [2.549, 5.766, -14.574], [-6.97, 5.107, -12.509], [-1.675, 7.87, -12.505], [1.384, 3.545, -12.463], [-1.369, 5.109, -12.46], [-4.32, 6.487, -12.433], [0.68, 9.396, -12.323], [3.651, 7.905, -12.331], [-4.068, 3.527, -12.338], [-4.569, 9.445, -12.334], [-1.15, 2.181, -12.219], [1.167, 6.472, -12.216], [-2.159, 10.812, -12.193], [2.165, 8.644, -10.006], [-2.124, 3.993, -9.991], [2.125, 4.65, -9.989], [-2.182, 8.862, -9.946], [-6.465, 4.115, -9.946], [-4.357, 8.677, -8.423], [-4.293, 4.294, -8.424], [-8.604, 4.28, -8.37], [-0.038, 8.694, -8.373], [-0.003, 4.329, -8.368], [0.014, 10.822, -6.865], [-4.323, 6.486, -6.956], [-4.337, 10.799, -6.865], [0.016, 2.147, -6.912], [-0.015, 6.507, -6.912], [2.162, 6.486, -5.35], [-2.162, 2.162, -5.35], [-2.162, 6.486, -5.35], [-2.162, 10.809, -5.35], [-6.486, 6.486, -5.35], [2.162, 8.647, -3.822], [-2.162, 4.324, -3.822], [-2.162, 8.647, -3.822], [-6.486, 4.324, -3.822], [-6.486, 8.647, -3.822], [-4.324, 8.647, -2.293], [0.0, 0.0, -2.293], [0.0, 4.324, -2.293], [0.0, 8.647, -2.293], [-4.324, 4.324, -2.293], [-4.324, 10.809, -0.764], [0.0, 2.162, -0.764], [0.0, 6.486, -0.764], [0.0, 10.809, -0.764], [-4.324, 6.486, -0.764], [-2.162, 6.486, 0.764], [-2.162, 10.809, 0.764], [-6.486, 6.486, 0.764], [2.162, 6.486, 0.764], [-2.162, 2.162, 0.764], [-2.162, 8.647, 2.293], [-6.486, 4.324, 2.293], [-6.486, 8.647, 2.293], [2.162, 8.647, 2.293], [-2.162, 4.324, 2.293], [0.0, 4.324, 3.822], [0.0, 8.647, 3.822], [-4.324, 4.324, 3.822], [-4.324, 8.647, 3.822], [-8.647, 4.324, 3.822], [0.0, 6.486, 5.35], [0.0, 10.809, 5.35], [-4.324, 6.486, 5.35], [-4.324, 10.809, 5.35], [0.0, 2.162, 5.35], [-6.51, 6.411, 6.875], [2.118, 6.59, 7.0], [-2.18, 2.116, 6.972], [-2.153, 6.556, 6.858], [-2.148, 10.723, 6.808], [-6.587, 4.214, 8.304], [-1.859, 4.383, 8.315], [-1.893, 8.671, 8.397], [2.365, 8.657, 8.59], [1.994, 4.268, 8.528], [-4.229, 4.652, 9.014], [-4.227, 8.704, 9.32], [1.736, 8.54, 11.174], [1.249, 4.097, 11.166], [-4.04, 6.58, 11.221], [-0.506, 6.663, 11.3], [-7.056, 5.259, 11.455], [-4.304, 10.465, 11.489], [-1.446, 2.835, 11.566], [-5.515, 8.147, 13.37], [-2.521, 6.741, 13.528], [-4.843, 2.398, 13.576], [0.552, 2.383, 13.558], [-0.051, 8.192, 13.591], [2.644, 6.782, 13.574], [0.257, 5.217, 13.58], [-5.162, 5.309, 13.604], [-3.412, 12.394, 13.623], [-1.998, 0.999, 13.709], [-2.969, 9.441, 13.739], [-2.361, 4.007, 13.884], [-4.121, 7.461, 15.884], [-4.476, 10.295, 15.871], [1.684, 4.543, 15.865], [-6.627, 5.976, 15.875], [-0.517, 0.222, 15.936], [-0.857, 3.148, 15.974], [1.301, 7.457, 15.963], [-6.299, 3.118, 15.99], [-1.179, 6.052, 15.986], [-3.374, 1.728, 16.031], [-1.564, 8.884, 16.018], [-3.755, 4.648, 16.069], [-5.561, 8.167, 18.227], [-7.742, 3.842, 18.3], [2.737, 6.713, 18.269], [0.226, 5.293, 18.284], [0.586, 2.399, 18.25], [-1.919, 0.962, 18.334], [-0.135, 8.2, 18.277], [-2.666, 6.754, 18.283], [-2.296, 3.862, 18.327], [-4.838, 2.428, 18.288], [-3.047, 9.612, 18.278], [-5.204, 5.3, 18.265], [1.632, 4.572, 20.565], [-0.511, 0.238, 20.634], [1.316, 7.465, 20.641], [-1.195, 6.008, 20.588], [-0.882, 3.114, 20.644], [-3.381, 1.692, 20.658], [-1.585, 8.905, 20.612], [-4.112, 7.449, 20.612], [-3.752, 4.566, 20.66], [-6.275, 3.124, 20.637], [-4.47, 10.329, 20.647], [-6.634, 5.998, 20.606]]}, "structure_relaxed_in_r2scan": {"lattice_angstrom": [[4.324, 8.647, 0.0], [-8.647, 4.324, 0.0], [0.199, 0.986, 37.489]], "species": ["Nb", "Nb", "Nb", "Nb", "Nb", "Nb", "Nb", "Nb", "Nb", "Nb", "Nb", "Nb", "Nb", "Nb", "Nb", "Nb", "Te", "Nb", "Nb", "Nb", "Nb", "Nb", "Nb", "Nb", "Te", "Te", "Te", "Te", "Te", "Zn", "Zn", "Zn", "Zn", "Zn", "Te", "Te", "Te", "Te", "Te", "Zn", "Zn", "Zn", "Zn", "Zn", "Te", "Te", "Te", "Te", "Te", "Zn", "Zn", "Zn", "Zn", "Zn", "Te", "Te", "Te", "Te", "Te", "Zn", "Zn", "Zn", "Zn", "Zn", "Te", "Te", "Te", "Te", "Te", "Zn", "Zn", "Zn", "Zn", "Zn", "Te", "Te", "Te", "Te", "Te", "Zn", "Zn", "Zn", "Zn", "Zn", "Te", "Te", "Te", "Te", "Te", "Zn", "Zn", "Zn", "Zn", "Te", "Te", "Te", "Te", "Te", "Nb", "Nb", "Te", "Nb", "Nb", "Nb", "Nb", "Nb", "Nb", "Nb", "Nb", "Nb", "Nb", "Nb", "Nb", "Nb", "Nb", "Nb", "Nb", "Nb", "Nb", "Nb", "Nb", "Nb", "Nb", "Nb", "Nb", "Nb", "Nb", "Nb", "Nb", "Nb", "Nb", "Nb", "Nb", "Nb", "Nb", "Nb", "Nb", "Nb", "Nb", "Nb", "Nb", "Nb", "Nb", "Nb", "Nb", "Nb"], "cartesian_positions_angstrom": [[-5.749, 7.232, -14.712], [-2.879, 5.737, -14.684], [0.301, 1.46, -14.703], [-0.289, 7.186, -14.679], [0.001, 4.32, -14.676], [-5.433, 4.313, -14.6], [-0.742, 10.087, -14.604], [-3.202, 8.662, -14.605], [-3.566, 11.542, -14.635], [2.163, 8.65, -14.593], [-2.538, 2.866, -14.541], [2.547, 5.78, -14.556], [-7.029, 5.176, -12.482], [-1.621, 7.805, -12.469], [1.368, 3.588, -12.435], [-1.376, 5.065, -12.423], [-4.328, 6.495, -12.347], [0.65, 9.377, -12.322], [3.661, 7.942, -12.355], [-4.113, 3.499, -12.277], [-4.552, 9.497, -12.321], [-1.132, 2.186, -12.198], [1.12, 6.465, -12.196], [-2.171, 10.812, -12.181], [2.17, 8.646, -10.035], [-2.1, 3.959, -9.966], [2.106, 4.684, -9.976], [-2.181, 8.875, -9.954], [-6.457, 4.108, -9.962], [-4.35, 8.672, -8.46], [-4.293, 4.302, -8.457], [-8.59, 4.272, -8.394], [-0.046, 8.704, -8.399], [0.006, 4.329, -8.353], [0.013, 10.834, -6.867], [-4.323, 6.488, -6.954], [-4.336, 10.787, -6.868], [0.018, 2.134, -6.901], [-0.016, 6.52, -6.901], [2.162, 6.486, -5.35], [-2.162, 2.162, -5.35], [-2.162, 6.486, -5.35], [-2.162, 10.809, -5.35], [-6.486, 6.486, -5.35], [2.162, 8.647, -3.822], [-2.162, 4.324, -3.822], [-2.162, 8.647, -3.822], [-6.486, 4.324, -3.822], [-6.486, 8.647, -3.822], [-4.324, 8.647, -2.293], [0.0, 0.0, -2.293], [0.0, 4.324, -2.293], [0.0, 8.647, -2.293], [-4.324, 4.324, -2.293], [-4.324, 10.809, -0.764], [0.0, 2.162, -0.764], [0.0, 6.486, -0.764], [0.0, 10.809, -0.764], [-4.324, 6.486, -0.764], [-2.162, 6.486, 0.764], [-2.162, 10.809, 0.764], [-6.486, 6.486, 0.764], [2.162, 6.486, 0.764], [-2.162, 2.162, 0.764], [-2.162, 8.647, 2.293], [-6.486, 4.324, 2.293], [-6.486, 8.647, 2.293], [2.162, 8.647, 2.293], [-2.162, 4.324, 2.293], [0.0, 4.324, 3.822], [0.0, 8.647, 3.822], [-4.324, 4.324, 3.822], [-4.324, 8.647, 3.822], [-8.647, 4.324, 3.822], [0.0, 6.486, 5.35], [0.0, 10.809, 5.35], [-4.324, 6.486, 5.35], [-4.324, 10.809, 5.35], [0.0, 2.162, 5.35], [-6.506, 6.418, 6.882], [2.118, 6.596, 7.019], [-2.189, 2.119, 6.986], [-2.159, 6.558, 6.853], [-2.152, 10.723, 6.81], [-6.608, 4.224, 8.308], [-1.884, 4.386, 8.316], [-1.892, 8.669, 8.398], [2.372, 8.653, 8.624], [1.981, 4.278, 8.56], [-4.25, 4.632, 9.018], [-4.23, 8.658, 9.306], [1.702, 8.497, 11.199], [1.352, 4.207, 11.228], [-4.17, 6.544, 11.305], [-0.568, 6.709, 11.299], [-7.213, 5.174, 11.488], [-4.26, 10.35, 11.565], [-1.379, 2.919, 11.591], [-5.524, 8.135, 13.482], [-2.518, 6.75, 13.524], [-4.776, 2.398, 13.527], [0.588, 2.426, 13.614], [0.037, 8.166, 13.606], [2.69, 6.723, 13.629], [0.259, 5.251, 13.568], [-5.273, 5.318, 13.657], [-3.42, 12.322, 13.656], [-1.905, 0.979, 13.66], [-2.848, 9.381, 13.773], [-2.397, 4.075, 13.85], [-4.102, 7.442, 15.93], [-4.451, 10.261, 15.916], [1.701, 4.55, 15.896], [-6.639, 5.977, 15.912], [-0.507, 0.213, 15.924], [-0.848, 3.17, 15.96], [1.345, 7.45, 15.961], [-6.268, 3.076, 15.99], [-1.161, 6.05, 15.972], [-3.341, 1.762, 16.009], [-1.505, 8.864, 16.019], [-3.753, 4.647, 16.07], [-5.55, 8.163, 18.215], [-7.747, 3.818, 18.237], [2.744, 6.72, 18.235], [0.25, 5.311, 18.228], [0.606, 2.395, 18.182], [-1.906, 0.976, 18.253], [-0.119, 8.224, 18.219], [-2.639, 6.758, 18.246], [-2.27, 3.874, 18.272], [-4.806, 2.442, 18.235], [-3.031, 9.622, 18.235], [-5.191, 5.281, 18.231], [1.635, 4.574, 20.528], [-0.507, 0.255, 20.557], [1.299, 7.492, 20.566], [-1.198, 6.04, 20.556], [-0.864, 3.125, 20.561], [-3.389, 1.712, 20.606], [-1.598, 8.923, 20.562], [-4.102, 7.461, 20.562], [-3.729, 4.578, 20.637], [-6.266, 3.144, 20.577], [-4.483, 10.35, 20.609], [-6.608, 6.005, 20.533]]}}], "notes_on_the_results": {"notes": ["in cells 1, 2, 3 and 4 the two interfaces together are rich in the semiconductor's anions, as the search could choose among a face's endings and add atoms; a real contact with fewer to draw on could have another barrier", "the chemical potentials given are in the middle of the range that the two crystals allow; the search could add or remove atoms at those, as if from a reservoir, and the interface energy includes what that gained; had the two crystals been their only source, with pure elements left over, the same cells would give about 1.0 J/m², or less if those elements reacted in turn", "the calculated gap is 0.2 to 0.4 eV narrower than the measured one"]}, "run_times": ["structure search with the learned potential PET-MAD, 6 runs (85 to 193 atoms): 444 to 700 s each on 16 vCPUs (AMD EPYC, Intel Xeon).", "r²SCAN relaxation in our DFT code, 3 runs (85 to 146 atoms): 90 to 282 s each on 16 vCPUs (AMD EPYC).", "r²SCAN single point in our DFT code (141 atoms): 430 s on 60 vCPUs (AMD EPYC).", "r²SCAN single point in our DFT code (85 atoms): 308 s on 16 vCPUs (AMD EPYC).", "r²SCAN relaxation in our DFT code (193 atoms): 311 s on 60 vCPUs (AMD EPYC).", "r²SCAN single point in our DFT code, 2 runs (146 to 193 atoms): 161 to 172 s each on 60 vCPUs (AMD EPYC)."]}